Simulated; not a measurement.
{"material": "Al(001) on AlF₃(10−10) (rhombohedral trifluoride structure)", "family": "metal films on oxides and halides", "design": {"metal": "Al(001)", "substrate": "AlF3(10-10)"}, "interface": "Al(001) on AlF₃(10−10) (rhombohedral trifluoride structure)", "metal_structure": "fcc", "model": "A clean film on a clean face, at 0 K. It is strained to a common cell with at least six of its atoms to a layer, and never to a smaller one or a multiple of that, even where the two lattices match, so it usually meets the face at many different sites. The work of adhesion is the work to part them, or twice the metal's surface energy if that is less. The contact angle follows from it by the Young–Dupré equation.", "method": "r²SCAN+rVV10 with PAW at 450 eV, in the DFT code. The learned potential PET-MAD searched for the face's reconstruction and the film's placing, and DFT relaxed the lowest that it found, with the ceramic's lower half held and the film's outer layers rigid. There is no dipole correction. Each material's crystal and surface energy, and an insulator's band edges, were calculated once beforehand, and aren't among this design's timed runs.", "check_against_measurements": {"summary": "The work of adhesion was compared with published wetting, mostly read at second hand (Harding 1970, Ogino 1973, Li 1992, Gladkikh 2015, and others). Nearly all is of liquid drops, whose works were divided by 0.78, the median ratio of the liquids' measured tensions to the calculated surface energies. On 46 pairs, changes were 0.73 J/m² off, against 0.84 for predicting none, but changes of substrate alone were no better than predicting none, and Fe, Co and Ni on silica came out about 1 J/m² too low. So the least change is supported only for a change of metal. A single contact angle, fitted to all pairs, does better, at 0.60. Pairs that reacted in the laboratory were left out, though some are allowed here, such as Ti on MgO. The angle was not scored, and the height and the barrier are unchecked. Three pairs that were found later, on Y₂O₃ and BaTiO₃, were missed by 0.4 to 0.6 J/m², and leave those figures nearly as they are. Only 16 of the listed crystals were compared, so the rest are unchecked, as are films of Sb, Bi and compounds.", "properties": {"work of adhesion": {"bar": "missed, with an error in a change of 0.73 J/m² where at most 0.45 was allowed, and 73% of signs right where 80% were needed", "least_change_taken_as_resolved": "0.8 J/m²"}}, "failed": {"a work of adhesion's change between two substrates": "an error in a change of 0.68 J/m², against a bar of 0.45 and 0.60 for predicting no change"}}, "warnings": ["To fit the cell, the film is strained by over 7% in one direction, far more than a thick film would hold. The work to part is that strained film's, while the metal's surface energy, which sets the contact angle and caps the work of adhesion, is the unstrained one."], "work_of_adhesion_J_per_m2": 0.14, "work_to_part_J_per_m2": 0.14, "work_to_part_before_sides_relax_J_per_m2": 0.15, "work_to_part_by_PET_MAD_J_per_m2": 0.1, "given_back_as_sides_relax_J_per_m2": {"film": 0.0, "ceramic": 0.01}, "contact_angle_degrees": 152, "metal_surface_energy_J_per_m2": 1.2, "ceramic_surface_energy_mean_of_both_faces_J_per_m2": 1.28, "first_layer_above_highest_ceramic_atom_angstrom": 2.85, "first_layer_to_nearest_ceramic_atom": {"Al–F": {"least_angstrom": 2.88, "mean_angstrom": 3.62, "film_atoms": 15, "film_atoms_near_the_least": 3, "near_means_within_angstrom": 0.35}, "Al–Al": {"least_angstrom": 4.29, "mean_angstrom": 4.76, "film_atoms": 15, "film_atoms_near_the_least": 6, "near_means_within_angstrom": 0.35}}, "in_the_top_angstrom_of_a_cell_of_the_bare_face": "2 F", "area_angstrom2": 120.0, "film_principal_strains": [0.0765, -0.0665], "angle_as_laid_between_film_shortest_in_plane_bond_and_face_shortest_repeat_degrees": 16.1, "k_mesh": [3, 2, 1], "electron_barrier_with_HSE06_edges_eV": 2.09, "ceramic_HSE06_gap_on_its_mesh_eV": 10.71, "barrier_range_over_the_middle_atoms_eV": 0.54, "barrier_definition": "The bulk's HSE06 conduction edge, lined up on the electrostatic potential at the slab's middle atoms, less the slab's r²SCAN+rVV10 Fermi level. The range is the span of those atoms' line-ups. That span is between single sites of a thin, relaxed slab, and isn't the mean's error. In 173 test designs the innermost atoms alone moved the mean by at most about 0.25 eV.", "bulk_HSE06_and_r2SCAN_edges_seconds_on_16_CPUs": 45, "crystals": ["AlF₃ is indexed in R-3c, with a = 4.802 Å, c = 12.491 Å, as DFT relaxed it. It started from the Crystallography Open Database's entry 1000467, which PET-MAD relaxed first."], "structure_relaxed_by_PET_MAD": {"cell_angstrom": [[3.446, -8.964, 0.0], [13.382, 0.0, 0.0], [0.0, 0.0, 29.177]], "elements": ["F", "F", "F", "F", "F", "F", "Al", "Al", "Al", "Al", "F", "F", "F", "F", "F", "F", "F", "F", "F", "F", "F", "F", "Al", "Al", "Al", "Al", "F", "F", "F", "F", "F", "F", "F", "F", "F", "F", "F", "F", "Al", "Al", "Al", "Al", "F", "F", "F", "F", "F", "F", "F", "F", "F", "F", "F", "F", "Al", "Al", "Al", "Al", "F", "F", "F", "F", "F", "F", "F", "F", "F", "F", "F", "F", "Al", "Al", "Al", "Al", "F", "F", "F", "F", "F", "F", "F", "F", "F", "F", "F", "F", "Al", "Al", "Al", "Al", "F", "F", "F", "F", "F", "F", "Al", "Al", "Al", "Al", "Al", "Al", "Al", "Al", "Al", "Al", "Al", "Al", "Al", "Al", "Al", "Al", "Al", "Al", "Al", "Al", "Al", "Al", "Al", "Al", "Al", "Al", "Al", "Al", "Al", "Al", "Al", "Al", "Al", "Al", "Al", "Al", "Al", "Al", "Al", "Al", "Al", "Al", "Al", "Al", "Al", "Al", "Al", "Al", "Al", "Al", "Al", "Al", "Al", "Al", "Al", "Al", "Al", "Al", "Al", "Al"], "positions_angstrom": [[5.56, -7.579, 5.5], [3.837, -3.097, 5.5], [10.051, -1.867, 5.503], [11.774, -6.348, 5.503], [7.228, -4.306, 6.797], [8.951, -8.788, 6.797], [11.08, -5.927, 6.904], [9.357, -1.445, 6.904], [5.32, -8.349, 6.903], [3.597, -3.868, 6.903], [13.48, -3.166, 6.797], [15.203, -7.648, 6.797], [3.221, -5.522, 6.922], [1.498, -1.04, 6.922], [9.692, -4.95, 6.921], [7.97, -0.468, 6.921], [8.913, -2.755, 7.905], [10.636, -7.237, 7.905], [4.112, -7.672, 7.902], [2.389, -3.19, 7.902], [12.054, -5.113, 8.058], [10.331, -0.632, 8.058], [14.152, -2.316, 8.077], [15.875, -6.798, 8.077], [8.296, -4.488, 8.078], [6.573, -0.006, 8.078], [4.864, -3.817, 8.059], [6.587, -8.298, 8.059], [7.981, -6.233, 8.369], [6.258, -1.751, 8.369], [12.75, -1.231, 8.37], [14.473, -5.713, 8.37], [13.593, -3.496, 9.309], [15.316, -7.978, 9.309], [7.09, -3.987, 9.309], [8.813, -8.468, 9.309], [3.382, -5.896, 9.477], [1.659, -1.414, 9.477], [7.332, -7.47, 9.477], [5.609, -2.988, 9.477], [13.162, -5.229, 9.477], [11.439, -0.747, 9.477], [9.56, -4.562, 9.477], [7.837, -0.08, 9.477], [10.985, -2.468, 9.749], [12.708, -6.95, 9.749], [5.843, -6.496, 9.749], [4.12, -2.014, 9.749], [4.958, -4.272, 10.609], [6.682, -8.756, 10.608], [11.818, -4.711, 10.608], [10.095, -0.227, 10.608], [8.086, -6.638, 10.963], [6.362, -2.138, 10.948], [10.303, -3.74, 10.821], [12.024, -8.224, 10.821], [4.482, -6.006, 10.821], [2.76, -1.525, 10.82], [12.559, -0.861, 10.958], [14.286, -5.347, 10.953], [4.074, -7.737, 11.054], [2.357, -3.257, 11.047], [8.844, -2.721, 11.038], [10.557, -7.218, 11.061], [9.682, -4.953, 12.0], [7.962, -0.474, 12.004], [3.209, -5.52, 12.001], [1.487, -1.04, 11.999], [11.042, -2.875, 12.257], [12.762, -7.353, 12.252], [1.814, -4.426, 12.289], [3.537, -8.911, 12.295], [9.375, -6.697, 12.302], [7.656, -2.223, 12.279], [5.608, -6.154, 12.26], [3.887, -1.672, 12.258], [7.057, -3.973, 12.416], [8.757, -8.444, 12.511], [13.578, -3.529, 12.448], [15.299, -8.014, 12.474], [12.722, -1.212, 13.501], [14.442, -5.689, 13.499], [7.969, -6.249, 13.509], [6.251, -1.797, 13.498], [4.203, -8.094, 13.619], [2.472, -3.6, 13.612], [6.571, -5.292, 13.364], [4.844, -0.851, 13.395], [12.324, -2.858, 13.374], [14.034, -7.335, 13.376], [8.692, -2.411, 13.604], [10.42, -6.856, 13.625], [12.057, -3.65, 14.785], [13.725, -8.122, 14.782], [5.834, -4.852, 14.759], [4.1, -0.503, 14.82], [7.389, -5.326, 17.593], [5.528, -2.861, 17.611], [3.74, -0.506, 17.495], [5.41, -7.143, 17.577], [11.194, -5.93, 17.579], [9.344, -3.504, 17.562], [7.556, -1.125, 17.572], [9.162, -7.652, 17.596], [14.98, -6.477, 17.617], [13.201, -4.16, 17.588], [11.309, -1.684, 17.611], [12.968, -8.275, 17.576], [3.563, -4.677, 17.574], [15.153, -2.332, 17.578], [16.776, -8.905, 17.551], [7.281, -7.397, 19.662], [5.472, -4.998, 19.625], [3.645, -2.59, 19.654], [1.853, -0.236, 19.625], [11.074, -7.992, 19.64], [9.276, -5.594, 19.643], [7.462, -3.212, 19.631], [5.634, -0.805, 19.625], [14.886, -8.588, 19.638], [13.068, -6.202, 19.665], [11.258, -3.804, 19.618], [9.431, -1.401, 19.655], [16.883, -6.803, 19.632], [15.068, -4.414, 19.657], [13.25, -2.026, 19.628], [7.371, -5.297, 21.682], [5.56, -2.907, 21.682], [3.749, -0.516, 21.682], [5.384, -7.09, 21.682], [11.169, -5.894, 21.682], [9.358, -3.504, 21.682], [7.548, -1.114, 21.682], [9.182, -7.687, 21.682], [14.968, -6.492, 21.682], [13.157, -4.102, 21.682], [11.346, -1.712, 21.682], [12.98, -8.285, 21.682], [3.573, -4.699, 21.682], [15.144, -2.309, 21.682], [16.779, -8.882, 21.682], [7.283, -7.388, 23.677], [5.472, -4.998, 23.677], [3.661, -2.608, 23.677], [1.85, -0.218, 23.677], [11.081, -7.986, 23.677], [9.27, -5.596, 23.677], [7.459, -3.206, 23.677], [5.648, -0.815, 23.677], [14.88, -8.584, 23.677], [13.069, -6.193, 23.677], [11.258, -3.803, 23.677], [9.447, -1.413, 23.677], [16.867, -6.791, 23.677], [15.056, -4.401, 23.677], [13.245, -2.01, 23.677]]}, "structure_relaxed_by_DFT": {"cell_angstrom": [[3.446, -8.964, 0.0], [13.382, 0.0, 0.0], [0.0, 0.0, 29.177]], "elements": ["F", "F", "F", "F", "F", "F", "Al", "Al", "Al", "Al", "F", "F", "F", "F", "F", "F", "F", "F", "F", "F", "F", "F", "Al", "Al", "Al", "Al", "F", "F", "F", "F", "F", "F", "F", "F", "F", "F", "F", "F", "Al", "Al", "Al", "Al", "F", "F", "F", "F", "F", "F", "F", "F", "F", "F", "F", "F", "Al", "Al", "Al", "Al", "F", "F", "F", "F", "F", "F", "F", "F", "F", "F", "F", "F", "Al", "Al", "Al", "Al", "F", "F", "F", "F", "F", "F", "F", "F", "F", "F", "F", "F", "Al", "Al", "Al", "Al", "F", "F", "F", "F", "F", "F", "Al", "Al", "Al", "Al", "Al", "Al", "Al", "Al", "Al", "Al", "Al", "Al", "Al", "Al", "Al", "Al", "Al", "Al", "Al", "Al", "Al", "Al", "Al", "Al", "Al", "Al", "Al", "Al", "Al", "Al", "Al", "Al", "Al", "Al", "Al", "Al", "Al", "Al", "Al", "Al", "Al", "Al", "Al", "Al", "Al", "Al", "Al", "Al", "Al", "Al", "Al", "Al", "Al", "Al", "Al", "Al", "Al", "Al", "Al", "Al"], "positions_angstrom": [[5.56, -7.579, 5.5], [3.837, -3.097, 5.5], [10.051, -1.867, 5.503], [11.774, -6.348, 5.503], [7.228, -4.306, 6.797], [8.951, -8.788, 6.797], [11.08, -5.927, 6.904], [9.357, -1.445, 6.904], [5.32, -8.349, 6.903], [3.597, -3.868, 6.903], [13.48, -3.166, 6.797], [15.203, -7.648, 6.797], [3.221, -5.522, 6.922], [1.498, -1.04, 6.922], [9.692, -4.95, 6.921], [7.97, -0.468, 6.921], [8.913, -2.755, 7.905], [10.636, -7.237, 7.905], [4.112, -7.672, 7.902], [2.389, -3.19, 7.902], [12.054, -5.113, 8.058], [10.331, -0.632, 8.058], [14.152, -2.316, 8.077], [15.875, -6.798, 8.077], [8.296, -4.488, 8.078], [6.573, -0.006, 8.078], [4.864, -3.817, 8.059], [6.587, -8.298, 8.059], [7.981, -6.233, 8.369], [6.258, -1.751, 8.369], [12.75, -1.231, 8.37], [14.473, -5.713, 8.37], [13.593, -3.496, 9.309], [15.316, -7.978, 9.309], [7.09, -3.987, 9.309], [8.813, -8.468, 9.309], [3.382, -5.896, 9.477], [1.659, -1.414, 9.477], [7.332, -7.47, 9.477], [5.609, -2.988, 9.477], [13.162, -5.229, 9.477], [11.439, -0.747, 9.477], [9.56, -4.562, 9.477], [7.837, -0.08, 9.477], [10.985, -2.468, 9.749], [12.708, -6.95, 9.749], [5.843, -6.496, 9.749], [4.12, -2.014, 9.749], [4.949, -4.275, 10.577], [6.672, -8.758, 10.577], [11.809, -4.715, 10.576], [10.086, -0.232, 10.577], [8.097, -6.648, 10.926], [6.375, -2.16, 10.92], [10.301, -3.739, 10.843], [12.022, -8.22, 10.843], [4.483, -6.01, 10.843], [2.76, -1.529, 10.843], [12.56, -0.846, 10.923], [14.283, -5.329, 10.923], [4.066, -7.738, 11.032], [2.345, -3.256, 11.034], [8.837, -2.731, 11.029], [10.554, -7.22, 11.037], [9.676, -4.968, 11.974], [7.955, -0.486, 11.976], [3.195, -5.516, 11.976], [1.474, -1.033, 11.975], [11.073, -2.894, 12.244], [12.794, -7.371, 12.24], [1.798, -4.429, 12.298], [3.522, -8.909, 12.297], [9.365, -6.71, 12.302], [7.647, -2.231, 12.294], [5.622, -6.121, 12.243], [3.901, -1.638, 12.245], [7.048, -3.973, 12.449], [8.758, -8.45, 12.487], [13.567, -3.537, 12.462], [15.29, -8.019, 12.47], [12.729, -1.227, 13.458], [14.447, -5.712, 13.461], [7.963, -6.241, 13.462], [6.245, -1.77, 13.459], [4.214, -8.058, 13.564], [2.487, -3.578, 13.565], [6.553, -5.29, 13.418], [4.833, -0.826, 13.432], [12.318, -2.876, 13.42], [14.034, -7.362, 13.421], [8.728, -2.403, 13.561], [10.45, -6.875, 13.567], [12.009, -3.759, 14.744], [13.697, -8.263, 14.728], [5.717, -4.822, 14.725], [3.994, -0.408, 14.759], [7.41, -5.345, 17.626], [5.548, -2.89, 17.622], [3.736, -0.521, 17.62], [5.382, -7.091, 17.606], [11.175, -5.914, 17.609], [9.34, -3.492, 17.59], [7.545, -1.11, 17.578], [9.204, -7.725, 17.58], [14.973, -6.484, 17.627], [13.168, -4.124, 17.627], [11.33, -1.702, 17.622], [12.968, -8.266, 17.616], [3.567, -4.689, 17.599], [15.132, -2.309, 17.596], [16.784, -8.896, 17.589], [7.289, -7.395, 19.636], [5.472, -4.998, 19.62], [3.649, -2.601, 19.641], [1.839, -0.212, 19.638], [11.072, -7.984, 19.638], [9.281, -5.606, 19.636], [7.459, -3.208, 19.627], [5.657, -0.827, 19.632], [14.882, -8.587, 19.628], [13.067, -6.193, 19.65], [11.248, -3.796, 19.622], [9.434, -1.408, 19.634], [16.869, -6.791, 19.633], [15.061, -4.402, 19.641], [13.244, -2.011, 19.632], [7.369, -5.298, 21.684], [5.558, -2.907, 21.684], [3.747, -0.517, 21.684], [5.382, -7.09, 21.684], [11.168, -5.895, 21.684], [9.357, -3.505, 21.684], [7.546, -1.114, 21.684], [9.18, -7.688, 21.684], [14.966, -6.493, 21.684], [13.155, -4.102, 21.684], [11.344, -1.712, 21.684], [12.979, -8.285, 21.684], [3.571, -4.7, 21.684], [15.142, -2.31, 21.684], [16.777, -8.883, 21.684], [7.281, -7.389, 23.679], [5.47, -4.999, 23.679], [3.659, -2.608, 23.679], [1.848, -0.218, 23.679], [11.08, -7.987, 23.679], [9.268, -5.596, 23.679], [7.458, -3.206, 23.679], [5.647, -0.816, 23.679], [14.878, -8.584, 23.679], [13.067, -6.194, 23.679], [11.256, -3.804, 23.679], [9.445, -1.413, 23.679], [16.865, -6.792, 23.679], [15.054, -4.401, 23.679], [13.243, -2.011, 23.679]]}, "run_times": ["search of a film's placings with PET-MAD (156 atoms): 89 s on 16 vCPUs (AMD EPYC).", "r²SCAN+rVV10 relaxation of a slab, 5 runs (60 to 156 atoms): 27 to 310 s each on 16 vCPUs (AMD EPYC, Intel Xeon).", "r²SCAN+rVV10 levels of a slab (156 atoms): 125 s on 16 vCPUs (Intel Xeon)."]}